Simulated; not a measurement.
{"formula": "Sc2PtIn8", "space_group": "P4/mmm", "property": "relaxed structure and formation energy", "method": {"name": "r²SCAN", "program": "dft", "known_error": "On alloys and other crystals with few anions or none in our tests, it missed measured formation enthalpies by 0.05 eV per atom and volumes by 1.5% on average. Its competing phases and elements may have used any of our builds. Put on one zero, their energies agreed within 0.13 meV per atom in nine of ten, but about one magnetic run in fifty ended in another state."}, "notes": ["A learned potential took the relaxation's first steps, and DFT finished it. No distortion of lower symmetry was looked for, except any that an order of spins or orbitals brings, so the crystal may be unstable against one.", "The values with spin–orbit coupling rest on a further run, with no atom moved. All the others leave it out.", "The hull is built from a list of measured and predicted phases of these elements, in the same method. Most of those were relaxed by a learned potential and then loosely by DFT, which in a few left the potential's cell as it was.", "In our tests the cohesive energies of 22 transition metals missed by 0.4 eV per atom on average, and a compound carries its elements' errors in proportion.", "The states at the Fermi level are averaged over about 0.1 eV.", "A label such as In1 counts that element's sites, in the structure's order.", "The formation energy is relative to hcp Sc (ferromagnetic in r²SCAN, unlike the real metal; the moments lower that metal by about 40 meV per Sc atom), fcc Pt and tetragonal In.", "Our list of phases has no other structure of this formula, so none was compared."], "values": {"formation_energy_eV_per_atom": -0.437, "energy_above_hull_meV_per_atom": 17, "cohesive_energy_eV_per_atom": 3.43, "band_gap_eV": 0.0, "states_at_fermi_level_per_eV_per_atom": 0.39, "unenhanced_sommerfeld_coefficient_mJ_per_K2_per_mol_of_atoms": 0.91, "density_g_per_cm3": 8.08, "volume_Å3_per_atom": 22.48, "magnetic_order": "none", "formation_energy_with_spin_orbit_eV_per_atom": -0.436, "band_gap_with_spin_orbit_eV": 0.0, "states_at_fermi_level_with_spin_orbit_per_eV_per_atom": 0.39, "dimensions_of_bonding": 3, "is_polar": false, "nearest_neighbours_Å": {"Pt–In": 2.76, "In–In": 3.09, "Sc–In": 3.15}, "neighbours": {"Sc": "12 In (4 at 3.15, 4 at 3.16 and 4 at 3.24 Å)", "Pt": "8 In at 2.76 Å [cube]", "In1": "4 Sc at 3.16 Å and 8 In (4 at 3.19 and 4 at 3.24 Å) [cuboctahedron]", "In2": "8 In (4 at 3.12 and 4 at 3.19 Å) and 4 Sc at 3.24 Å [cuboctahedron]", "In3": "2 Pt at 2.76 Å (112° apart), 7 In (1 at 3.09, 2 at 3.12 and 4 at 3.24 Å) and 2 Sc at 3.15 Å"}, "shortest_distances_of_other_pairs_Å": {"Sc–Pt": 3.72}, "lowest_mixture_of_other_formulas": [{"formula": "ScIn3", "space_group": "Pm-3m", "share_of_atoms": 0.727, "formation_energy_eV_per_atom": -0.396, "structure_is_from": "the Materials Project"}, {"formula": "PtIn2", "space_group": "Fm-3m", "share_of_atoms": 0.273, "formation_energy_eV_per_atom": -0.608, "structure_is_from": "the Materials Project"}], "energy_above_that_mixture_meV_per_atom": 17}, "structure": {"cell": {"a": 4.578, "c": 11.799}, "sites": [["Sc", "2g", 0, 0, 0.3151], ["Pt", "1a", 0, 0, 0], ["In", "2e", 0, 0.5, 0.5], ["In", "2h", 0.5, 0.5, 0.3112], ["In", "4i", 0, 0.5, 0.1311]], "relaxed_in": "r²SCAN", "before_relaxation": {"source": "a guess, made by putting other elements into a known structure and scaling its cell", "space_group": "P4/mmm", "cell": {"a": 4.57, "c": 11.89}, "sites": [["Sc", "2g", 0, 0, 0.3101], ["Pt", "1a", 0, 0, 0], ["In", "2e", 0, 0.5, 0.5], ["In", "2h", 0.5, 0.5, 0.3089], ["In", "4i", 0, 0.5, 0.1254]]}}, "notes_on_the_results": {"notes": ["No lower state came from starting with parallel or opposed spins."]}, "run_times": {"relaxation_and_ground_state": ["The learned potential PET-MAD, first guess at the structure, which DFT may not use (11 atoms): 12 s on 4 vCPUs (AMD EPYC).", "r²SCAN single point, 6 runs (11 atoms): from 9 s (36 k-points, spin-polarised) to 20 s (128 k-points, spin-polarised, light settings) on 4 vCPUs (AMD EPYC), summing to 92 s.", "r²SCAN single point, 4 runs (22 atoms, 64 k-points, spin-polarised, light settings): 8 to 15 s each on 16 vCPUs (AMD EPYC), summing to 45 s.", "r²SCAN relaxation, 2 runs (11 atoms, 4 steps): 9 s (144 k-points) and 12 s (384 k-points) on 16 vCPUs (AMD EPYC).", "r²SCAN single point with band energies (11 atoms, 196 k-points, bands at 101 k-points): 10 s on 16 vCPUs (AMD EPYC).", "r²SCAN single point with density of states (11 atoms, 147 k-points, 1,176-point k-mesh for the density of states): 11 s on 16 vCPUs (AMD EPYC).", "r²SCAN+SOC single point with density of states (11 atoms, 147 k-points, 1,176-point k-mesh for the density of states): 35 s on 16 vCPUs (AMD EPYC).", "Together these used 39 vCPU-minutes."]}}